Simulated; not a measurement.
{"material": "amorphous Ge₄₅Se₅₅", "family": "infrared chalcogenide glasses", "design": {"base": "Se", "second": "Ge", "second_percent": 45, "third": null, "third_percent": 0, "fourth": null, "fourth_percent": 0}, "nominal_atomic_percent": {"Ge": 45.0, "Se": 55.0}, "method": "One cell of this glass, which learned potentials quenched from the melt and DFT then relaxed. One cell's values scatter about the glass's. The melts were cooled under a load, which was chosen to bring six trial glasses near their measured densities. So fast a quench leaves more disorder than a real glass has, and the composition may really crystallise or unmix. VASP then calculated the cells in r²SCAN+rVV10 at one k-point, without spin. A cell counts as relaxed if no force is over 0.15 eV/Å. A learned potential proposes how the ions follow a strain or a field, and directions in which it slides are pinned. That can leave one cell's modulus a fifth too high. The moduli are Voigt's averages, an upper bound. Neighbours are counted within 0.4 Å of the sum of their covalent radii but not across four-membered rings, and their means are over the atoms. The mean bond length averages each kind of bond's median. The formation energy is from the elements' crystals and molecules, whose runs had their own cutoff and k-meshes, with no correction. The electrons' responses are plain r²SCAN's. The spectrum is of independent electrons on a finer mesh, with the empty bands raised by HSE06's shift. Tauc's line is fitted where α is 100,000 to 400,000 per cm. The index is at 1550 nm, from that spectrum alone. The index leaves out the defects' absorption, below the Tauc gap or under 0.25 eV in r²SCAN. A nearly gapless cell's index can be a fifth from the others'.", "check_against_measurements": {"summary": "Against measurements on chalcogenide films and glasses, this method's mean error, and its root-mean-square error in a change, were: density 3% low and 4% (32 cases, and 1 with no value); Young's modulus 14% low and 20% (32 cases); index 7% high and 11% (18 cases); dielectric constant κ 4% high and 24% (8 cases, and 2 with no value); Tauc gap 22% low and 29% (27 cases). Over amorphous materials of all sorts, they were 1% high and 2% for 50 bond lengths, and 1% high and 13% for 53 coordination numbers. Between like materials the Tauc gap did no better than predicting no change. There were too few cases to judge dielectric constant κ. No formation energy or thermal conductivity was compared.", "properties": {"density": {"bar": "met", "least_change_taken_as_resolved": "10%"}, "Young's modulus": {"bar": "missed, with an error in a change of 20%, against a bar of 13% and 44% for predicting no change", "least_change_taken_as_resolved": "22%"}, "refractive index": {"bar": "missed, with an error in a change of 11%, against a bar of 3.5% and 22% for predicting no change", "least_change_taken_as_resolved": "13%"}, "mean bond length": {"bar": "missed, with an error in a change of 2.7% among films, against a bar of 2% and 22% for predicting no change", "least_change_taken_as_resolved": "4%"}, "mean coordination number": {"bar": "missed, with an error in a change of 13% (15% among films), against a bar of 10% and 69% for predicting no change", "least_change_taken_as_resolved": "17%"}}, "failed": {"Tauc gap, between like materials": "an error in a change of 29%, against a bar of 9% and 24% for predicting no change"}}, "atoms_in_the_cell": {"Ge": 45, "Se": 55}, "density_g_per_cm3": 4.598, "youngs_modulus_gpa": 24.344, "mean_coordination": 2.9, "mean_bond_length_angstrom": 2.444, "formation_energy_ev_per_atom": -0.152, "bulk_modulus_gpa": 18.674, "shear_modulus_gpa": 9.489, "failures": [], "structure_from_the_learned_potential": {"cubic_cell_side_angstrom": 13.933, "positions_angstrom": {"Ge": [[2.839, 7.327, 10.21], [11.603, 2.58, 11.181], [10.757, 6.338, 11.24], [7.422, 3.656, 1.412], [2.11, 9.386, 0.359], [9.162, 2.462, 10.718], [4.349, 1.714, 4.013], [2.042, 3.904, 1.437], [13.313, 1.445, 9.774], [12.245, 7.23, 7.517], [4.807, 5.816, 8.1], [13.768, 3.155, 4.132], [7.715, 1.217, 7.906], [7.309, 4.512, 9.346], [3.765, 1.871, 10.355], [5.952, 8.892, 0.736], [6.539, 7.252, 10.923], [2.954, 1.819, 0.56], [9.056, 8.789, 13.186], [11.882, 6.877, 3.641], [4.673, 9.479, 8.331], [10.447, 8.465, 9.836], [12.215, 13.037, 2.079], [6.253, 13.335, 11.133], [3.17, 4.007, 3.697], [3.374, 10.715, 3.439], [5.836, 10.64, 3.837], [10.133, 11.06, 4.958], [6.424, 4.504, 4.898], [8.954, 11.778, 2.703], [0.554, 7.654, 11.383], [12.162, 10.356, 10.191], [0.243, 5.179, 9.673], [10.824, 13.354, 7.667], [3.675, 12.614, 9.015], [12.629, 9.965, 2.471], [9.651, 0.57, 13.813], [0.748, 8.595, 2.248], [10.328, 4.85, 3.739], [4.306, 13.646, 5.673], [0.265, 12.795, 7.815], [8.543, 11.039, 0.289], [0.002, 0.905, 1.786], [6.741, 12.825, 6.329], [4.471, 5.023, 12.967]], "Se": [[5.283, 3.776, 6.928], [1.394, 4.58, 5.208], [13.663, 8.641, 9.061], [8.507, 5.67, 5.121], [12.482, 4.951, 7.923], [13.646, 6.483, 2.032], [6.848, 6.981, 8.209], [1.205, 0.411, 13.728], [2.294, 8.668, 4.047], [3.638, 13.366, 11.279], [3.9, 7.782, 0.473], [6.33, 1.669, 10.008], [12.611, 4.745, 11.729], [6.204, 11.028, 13.692], [11.529, 3.107, 4.922], [5.986, 12.023, 8.892], [9.855, 4.041, 1.586], [11.958, 11.25, 7.799], [12.546, 1.092, 7.487], [9.807, 13.499, 5.564], [6.807, 12.756, 3.226], [3.156, 0.575, 7.662], [3.938, 5.112, 10.327], [2.954, 7.281, 7.702], [4.308, 0.505, 1.959], [1.166, 2.927, 9.394], [7.605, 1.706, 13.803], [6.794, 2.376, 3.914], [6.613, 10.344, 6.009], [9.464, 12.48, 12.572], [11.812, 1.405, 13.268], [8.773, 4.97, 11.512], [11.101, 7.609, 13.273], [1.25, 9.954, 12.197], [9.216, 3.301, 8.306], [2.013, 5.232, 13.411], [13.58, 3.39, 1.655], [2.773, 11.466, 1.259], [10.022, 0.116, 2.275], [2.456, 12.275, 4.942], [12.279, 11.28, 0.508], [9.981, 7.927, 7.576], [4.511, 2.476, 12.809], [6.947, 8.815, 2.881], [12.537, 11.746, 4.141], [2.418, 10.734, 8.526], [13.178, 7.869, 5.435], [10.625, 8.693, 2.731], [0.195, 13.226, 10.271], [8.319, 9.179, 10.846], [0.922, 1.034, 4.033], [7.377, 7.197, 13.8], [4.612, 8.921, 10.852], [4.794, 5.772, 3.703], [9.265, 13.741, 9.372]]}}, "structure_relaxed_by_dft": {"cubic_cell_side_angstrom": 14.008, "positions_angstrom": {"Ge": [[2.703, 7.407, 10.205], [11.571, 2.678, 11.232], [10.764, 6.361, 11.411], [7.663, 3.653, 1.281], [2.035, 9.596, 0.538], [9.092, 2.741, 10.849], [4.535, 1.778, 3.903], [2.195, 4.05, 1.382], [13.317, 1.557, 9.848], [12.286, 7.301, 7.679], [4.316, 5.743, 7.459], [0.061, 3.06, 4.023], [7.842, 1.258, 8.001], [6.982, 4.475, 8.912], [3.81, 1.932, 10.543], [5.862, 8.973, 0.689], [6.353, 7.16, 10.44], [2.99, 1.9, 0.523], [8.919, 8.773, 13.2], [12.117, 6.696, 3.8], [4.095, 9.584, 8.01], [10.446, 8.508, 9.984], [12.611, 12.805, 2.076], [6.418, 13.386, 11.06], [3.406, 4.061, 3.653], [3.514, 10.875, 3.569], [5.982, 10.742, 3.856], [10.004, 11.064, 5.087], [6.8, 4.285, 4.945], [9.06, 11.787, 2.682], [0.522, 7.819, 11.598], [12.124, 10.451, 10.364], [0.107, 5.271, 9.919], [10.842, 13.441, 7.826], [3.666, 12.824, 9.089], [12.511, 9.865, 2.779], [9.812, 0.424, 13.949], [0.712, 8.829, 2.479], [10.626, 4.658, 3.744], [4.504, 13.878, 5.738], [0.263, 12.902, 7.873], [8.573, 10.995, 0.307], [13.723, 1.092, 1.513], [6.892, 12.935, 6.507], [4.435, 5.172, 12.691]], "Se": [[5.882, 3.289, 6.896], [1.615, 4.419, 5.218], [13.665, 8.779, 9.256], [8.822, 5.562, 5.096], [12.246, 5.068, 8.343], [13.89, 6.657, 2.155], [6.554, 6.888, 7.85], [1.254, 0.604, 13.65], [2.427, 8.826, 4.155], [3.788, 13.482, 11.378], [3.78, 7.918, 0.441], [6.368, 1.713, 10.065], [12.623, 4.791, 12.0], [6.206, 11.111, 13.761], [11.866, 2.99, 4.939], [5.942, 12.077, 8.868], [10.13, 3.832, 1.603], [12.007, 11.344, 7.948], [12.483, 1.179, 7.6], [9.774, 13.558, 5.724], [6.908, 12.823, 3.121], [3.175, 0.687, 7.682], [3.81, 5.215, 10.153], [2.471, 7.62, 7.782], [4.392, 0.532, 1.859], [1.081, 3.082, 9.485], [7.785, 1.576, 13.875], [7.024, 2.333, 3.615], [6.886, 10.429, 5.996], [9.553, 12.425, 12.685], [11.889, 1.282, 13.19], [8.794, 5.078, 11.702], [11.016, 7.739, 13.405], [1.25, 10.118, 12.411], [9.209, 3.395, 8.366], [2.028, 5.272, 13.343], [13.832, 3.691, 1.664], [2.809, 11.659, 1.418], [10.286, 13.919, 2.273], [2.723, 12.333, 5.241], [11.976, 10.859, 0.705], [10.058, 8.078, 7.658], [4.662, 2.625, 12.913], [6.93, 8.856, 2.819], [12.467, 11.643, 4.365], [2.148, 11.042, 8.882], [13.457, 7.523, 5.625], [10.641, 8.445, 3.185], [0.255, 13.452, 10.317], [8.265, 9.158, 10.828], [1.007, 0.941, 3.712], [7.181, 7.242, 13.727], [4.571, 9.006, 10.504], [5.075, 5.755, 4.088], [9.399, 13.875, 9.605]]}}, "run_times": ["melt and quench on a learned NEP in LAMMPS, and an anneal on PET-MAD-S 1.6, 6 runs (100 atoms): 1,079 to 1,331 s each on 4 vCPUs (AMD EPYC).", "r²SCAN+rVV10 relaxation in VASP, 6 runs (100 atoms): 503 to 669 s each on 16 vCPUs (AMD EPYC, Intel Xeon).", "r²SCAN response to a field in VASP, 4 runs (100 atoms): 1,358 to 2,165 s each on 16 vCPUs (AMD EPYC, Intel Xeon).", "r²SCAN+rVV10 force constants in VASP, 4 runs (100 atoms): 426 to 824 s each on 16 vCPUs (AMD EPYC, Intel Xeon).", "r²SCAN+rVV10 elastic constants in VASP, 6 runs (100 atoms): 595 to 1,109 s each on 16 vCPUs (AMD EPYC).", "HSE06 levels in VASP, 4 runs (100 atoms): 145 to 193 s each on 16 vCPUs (AMD EPYC).", "r²SCAN optical spectrum in VASP, 4 runs (100 atoms): 332 to 570 s each on 16 vCPUs (AMD EPYC)."]}